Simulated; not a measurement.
{"formula": "HfMn4B2", "space_group": "Cmmm", "property": "electric field gradients and quadrupole couplings", "method": {"name": "r²SCAN", "program": "dft", "known_error": "In our tests on 74 crystals, none a known magnet or with a U, 83 quadrupole couplings lay typically 10% from the measured ones, but small ones can be far off, and in four salts with nearly degenerate d orbitals Fe's Mössbauer splittings were mostly 1.6 to 3 times too large."}, "notes": ["The gradients are for atoms at rest. Vzz is the tensor's principal value of largest size. A coupling is the size of eQVzz/h, for the isotope's tabulated quadrupole moment Q (Stone, IAEA, INDC(NDS)-0833, 2021). A site's number counts its element's sites in the structure's order.", "Spin–orbit coupling is left out, which can move the gradients at and beside Hf. In our tests it moved some heavy elements' by next to nothing, and Bi's in Bi₂Se₃ by over half.", "The gradients are those of the magnetic state, whose order, uneven filling of the orbitals or slight distortion can give a site a gradient or an asymmetry that the structure's symmetry forbids. Where it makes a site's atoms differ, the largest is given. An NQR line leaves out the hyperfine field of that order, which would split it.", "The remaining notes are on the crystal's structure and ground state.", "r²SCAN can give a metal moments that are too large, or that the real one lacks, and can choose the wrong order."], "caution": "Some of these results are doubtful; see the notes after them.", "structure": {"cell": {"a": 3.371, "b": 13.238, "c": 3.582}, "sites": [["Hf", "2a", 0, 0, 0], ["Mn", "4i", 0, 0.3265, 0], ["Mn", "4j", 0, 0.1758, 0.5], ["B", "4j", 0, 0.4328, 0.5]], "relaxed_in": "r²SCAN", "starting_structure": "a calculated one from the Alexandria database"}, "values": {"sites": {"Hf": {"Vzz_1e21_V_per_m2": -11.9, "asymmetry": 0.12, "isotope": "177Hf", "quadrupole_coupling_size_MHz": 967, "highest_NQR_line_MHz": 207}, "Mn1": {"Vzz_1e21_V_per_m2": -2.65, "asymmetry": 0.1, "isotope": "55Mn", "quadrupole_coupling_size_MHz": 21.1, "highest_NQR_line_MHz": 6.33}, "Mn2": {"Vzz_1e21_V_per_m2": -0.49, "asymmetry": 0.03, "isotope": "55Mn", "quadrupole_coupling_size_MHz": 3.93, "highest_NQR_line_MHz": 1.18}, "B": {"Vzz_1e21_V_per_m2": -0.31, "asymmetry": 0.15, "Vzz_axis": "along b (towards a neighbouring B)", "isotope": "11B", "quadrupole_coupling_size_MHz": 0.302, "highest_NQR_line_MHz": 0.152}}}, "ground_state": {"method": "r²SCAN", "program": "dft", "energy_above_hull_meV_per_atom": 108, "magnetic_order": "antiferromagnetic"}, "notes_on_the_results": {"notes": ["By Löwdin's projections, B's p orbital along the axis of Vzz holds 0.96 electrons, and the two across it 0.96 each on average. These counts move charge from anions to cations, so they compare only between sites with like neighbours, and to about 0.03 electron. In our tests an imbalance of under 0.2 electron followed the gradient poorly.", "At Hf, Mn1 and Mn2, a coarser mesh of k-points may change the gradient by up to a quarter, or by 0.04 × 10²¹ V/m² where it is small."]}, "run_times": {"this_property": ["r²SCAN single point with electric field gradients, 2 runs (14 atoms, spin-polarised): 46 s (576 k-points) and 69 s (1,200 k-points) on 16 vCPUs (AMD EPYC).", "r²SCAN single point (14 atoms, 576 k-points, spin-polarised): 58 s on 16 vCPUs (AMD EPYC).", "Together these used 46 vCPU-minutes."]}}